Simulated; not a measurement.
{"formula": "Pb(OH)I", "space_group": "Pnma", "property": "elastic stiffness", "method": {"name": "r²SCAN, from the stresses under strains of about 1% with the atoms relaxed, at 0 K", "program": "dft", "known_error": "In our tests of r²SCAN on semiconductors and insulators without moments, the bulk modulus was typically 6% from the measured one (167 crystals), and the shear modulus 4%, mostly too high (57)."}, "notes": ["The constants are the independent ones, in Voigt's notation, with x along a and y in the plane of a and b.", "The first three moduli are a polycrystal's, as Hill's means of Reuss's and Voigt's bounds, and they give the sound speeds and the Debye temperature. The hydrostatic bulk modulus is a single crystal's, in the limit of zero pressure. The minimum conductivity is Cahill's estimate of what vibrations alone would carry in the same solid fully disordered, at high temperature, and isn't the crystal's.", "An elastically stable crystal can still have unstable vibrations.", "The values leave out spin–orbit coupling.", "The remaining notes are on the crystal's structure and ground state.", "The gap in r²SCAN is typically 20 to 30% too narrow, by our tests.", "With spin–orbit coupling a gap in r²SCAN is usually too narrow, so it needn't be nearer the real one than the gap without."], "structure": {"cell": {"a": 7.913, "b": 4.233, "c": 10.558}, "sites": [["Pb", "4c", 0.1803, 0.25, 0.0794], ["O", "4c", 0.3858, 0.25, 0.4656], ["H", "4c", 0.3145, 0.25, 0.3911], ["I", "4c", 0.4483, 0.25, 0.819]], "relaxed_in": "r²SCAN", "starting_structure": "a calculated one from the Materials Project"}, "values": {"bulk_modulus_GPa": 24.8, "shear_modulus_GPa": 11.2, "young_modulus_GPa": 29.2, "poisson_ratio": 0.3, "elastically_stable": true, "elastic_constants_GPa": {"C11": 35.4, "C12": 16.7, "C13": 16.5, "C22": 53.0, "C23": 15.8, "C33": 39.5, "C44": 10.5, "C55": 10.5, "C66": 9.7}, "density_g_per_cm3": 6.59, "hydrostatic_bulk_modulus_GPa": 24.5, "bulk_modulus_bounds_GPa": [24.5, 25.1], "shear_modulus_bounds_GPa": [11.0, 11.4], "universal_anisotropy_index": 0.19, "bulk_over_shear_modulus": 2.21, "young_moduli_along_x_y_z_GPa": [26.3, 43.1, 30.4], "linear_compressibilities_along_x_y_z_per_TPa": [17.2, 9.13, 14.5], "longitudinal_sound_speed_km_per_s": 2.46, "transverse_sound_speed_km_per_s": 1.3, "mean_sound_speed_km_per_s": 1.46, "debye_temperature_K": 155, "minimum_lattice_thermal_conductivity_W_per_m_K": 0.36}, "measured": ["Measured: density 6.827 g/cm³ (iodolaurionite, single crystal, 288 K, specific gravity)."], "ground_state": {"method": "r²SCAN", "program": "dft", "energy_above_hull_meV_per_atom": 0, "magnetic_order": "none"}, "run_times": {"this_property": ["r²SCAN relaxation in a fixed cell for the elastic constants, 7 runs (16 atoms, 60 k-points): from 7 s (1 step) to 19 s (5 steps) on 16 vCPUs (AMD EPYC), summing to 1.8 min."]}}